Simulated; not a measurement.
{"formula": "MoFe4Ru", "space_group": "F-43m", "property": "electric field gradients and quadrupole couplings", "method": {"name": "r²SCAN", "program": "dft", "known_error": "In our tests on 74 crystals, none a known magnet or with a U, 83 quadrupole couplings lay typically 10% from the measured ones, but small ones can be far off, and in four salts with nearly degenerate d orbitals Fe's Mössbauer splittings were mostly 1.6 to 3 times too large."}, "notes": ["The gradients are for atoms at rest. Vzz is the tensor's principal value of largest size.", "The gradients are those of the magnetic state, whose order, uneven filling of the orbitals or slight distortion can give a site a gradient or an asymmetry that the structure's symmetry forbids. Where it makes a site's atoms differ, the largest is given.", "The remaining notes are on the crystal's structure and ground state.", "r²SCAN puts the magnetic metals Cr, Fe and Co too low in energy beside many of their compounds, so one that has been made can seem unstable, most of all where that element is among its competing phases.", "r²SCAN can give a metal moments that are too large, or that the real one lacks, and can choose the wrong order."], "caution": "The crystal's structure or ground state is in some doubt; see the notes after the results.", "structure": {"cell": {"a": 6.713}, "sites": [["Mo", "4a", 0, 0, 0], ["Fe", "16e", 0.625, 0.625, 0.625], ["Ru", "4c", 0.25, 0.25, 0.25]], "relaxed_in": "r²SCAN", "starting_structure": "a calculated one from the Alexandria database"}, "values": {"sites": {"Mo": {"Vzz_1e21_V_per_m2": 0.0}, "Fe": {"Vzz_1e21_V_per_m2": -4.68, "asymmetry": 0.0, "Vzz_axis": "along ⟨111⟩"}, "Ru": {"Vzz_1e21_V_per_m2": 0.0}}}, "ground_state": {"method": "r²SCAN", "program": "dft", "energy_above_hull_meV_per_atom": 150, "magnetic_order": "ferrimagnetic"}, "notes_on_the_results": {"notes": ["Among the atoms of Fe, Vzz lies along 4 different directions.", "By Löwdin's projections, Fe's d orbitals hold 6.74 electrons, and dxy + dx²−y² − (dxz + dyz)/2 − dz² is −0.12, with z along the axis of Vzz. These counts move charge from anions to cations, so they compare only between sites with like neighbours, and to about 0.03 electron. A positive imbalance makes Vzz more positive, but uneven p orbitals, which aren't counted, often outweigh it.", "The remaining notes are on the crystal's structure and ground state.", "The ground state leaves out spin–orbit coupling, which is strong on Ru, and can change or remove the moments, and with them the order and any gap."]}, "run_times": {"this_property": ["r²SCAN single point with electric field gradients, 2 runs (6 atoms, spin-polarised): 67 s (14×14×14 k-mesh) and 99 s (17×17×17 k-mesh) on 4 vCPUs (AMD EPYC).", "r²SCAN single point (6 atoms, 11×11×11 k-mesh, spin-polarised): 45 s on 4 vCPUs (AMD EPYC).", "Together these used 14 vCPU-minutes."]}}